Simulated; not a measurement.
{"formula": "NbAu3", "space_group": "P4/mmm", "property": "Bader charges", "method": {"name": "r²SCAN, with Bader's analysis of the density", "program": "our DFT code", "known_error": "In our tests on over 100 crystals, our DFT code's and VASP's mean charges of an element differed by 0.01 e in the median, and by about 0.3 e at most, in perchlorates, where our DFT code's match a calculation with all the electrons."}, "notes": ["Sites are numbered by element in the order of the structure's list, and are given only where an element's atoms differ by 0.05 e or more.", "A Bader charge is not an oxidation state: in a salt it's usually smaller, and in an alloy it also counts how the atoms share the space.", "Our own script averages the atoms' charges, and gives any maximum of the density on a bond between two like atoms of a non-metal or metalloid to those atoms.", "Electrons between the atoms, as in an electride, count as an atom's unless the density has a maximum there.", "The values leave out spin–orbit coupling."], "structure": {"cell": {"a": 2.913, "c": 8.245}, "sites": [["Nb", "1a", 0, 0, 0], ["Au", "1b", 0, 0, 0.5], ["Au", "2h", 0.5, 0.5, 0.2438]], "relaxed_in": "r²SCAN", "starting_structure": "a calculated one from the Alexandria database"}, "values": {"mean_charges_e": {"Nb": 1.14, "Au": -0.38}, "charges_of_unlike_sites_e": {"Au1": -0.11, "Au2": -0.52}, "mean_basin_volumes_Å3": {"Nb": 14.1, "Au": 18.6}}, "ground_state": {"method": "r²SCAN", "program": "our DFT code", "energy_above_hull_meV_per_atom": 3, "magnetic_order": "none"}, "run_times": {"this_property": ["Our DFT code, r²SCAN single point with Bader charges (4 atoms, 3,072 k-points): 20 s on 4 vCPUs (AMD EPYC)."]}}